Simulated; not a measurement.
{"formula": "SiC", "space_group": "F-43m", "property": "a dopant's or impurity's charge states, levels and formation energy", "of": {"defect": "Hf on Si's site"}, "series": ["Guests on Si's site in SiC (F-43m)", "Hf on Si's site in different crystals"], "results": {"r²SCAN": {"method": {"name": "r²SCAN supercell at one k-point, searched from several starting structures in PBEsol, corrected for its size, and set against HSE06's band edges, with the energies of the states that are stable or nearly so from a larger supercell of 144 atoms", "program": "VASP 6.6.1 for the supercells and the alignment of the band edges, and our DFT code for the host's permittivities, gap in HSE06 and competing phases, with our own scripts for the search, the relaxations and the size correction", "known_error": "As it's run here, against 33 measured levels of 4d and 5d metals on a site (21 in Si or Ge), this method was 0.18 eV off on average, or 14% of the gap (35% at worst), and mostly too high, where guessing mid-gap is 26% off. Any that it didn't find in the gap (5) count as at its edge. That passed our mark. The tests of the method as it's run here weren't blind: the calculation, and our rules for which values count, were refined after results on those cases had been seen, though nothing was fitted to them. Formation energies were checked only for 8 interstitial 3d metals in Si, and were 0.43 eV (16%) from measured ones on average, and mostly too low.", "formation_energies": "They are VASP's, all raised by 0.07 eV, which is our DFT code's difference from it on single points at a charge of 0, each with its own elements. That is because VASP's PAW files here are lighter."}, "values": {"host_band_gap_in_HSE06_eV": 2.23, "stable_charges": [0], "transition_levels": [], "formation_energy_with_fermi_level_at_valence_band_top_eV": {"0": 3.34}, "formation_energy_with_fermi_level_in_mid_gap_eV": 3.34, "growth_for_these_energies": {"favours_the_defect": "most", "chemical_potentials_from_elements_at_0_K_eV": {"Hf": -1.65, "Si": -0.07}, "in_equilibrium_with": ["solid HfC from the Materials Project"]}}, "bader_charges": {"method": "Bader's partition of r²SCAN's density in our DFT code, on VASP's structures and spins, in units of e. They are usually much smaller than formal charges.", "by_the_cell's_charge": {"0": {"guest": 2.07, "atom_that_it_replaces": 2.89, "nearest_neighbours": [{"element": "C", "count": 4, "mean_charge": -2.7, "in_the_perfect_crystal": -2.89}]}}}, "second_code": {"method": "Our DFT code repeated the stable states in r²SCAN as single points on VASP's structures and spins, with its own PAW files and its own energies of the elements. It then searched each for a lower electronic state, with the spin free and the atoms held. The structures, the band edges, any change in a larger supercell and any hydrogen-like estimate are taken from the first calculation, so those aren't checked.", "formation_energy_from_the_elements_in_mid_gap": {"VASP_eV": 1.69, "dft_eV": 1.76, "difference_as_percent": 4.1}, "search_by_charge": {"0": "It found no state more than 0.05 eV lower."}}}, "HSE06": {"method": {"name": "HSE06 supercell at one k-point, with the atoms relaxed from where r²SCAN left them after a search in PBEsol, and corrected for its size, with r²SCAN's changes of energy in a larger supercell of 144 atoms", "program": "Our DFT code, after the semilocal runs in VASP 6.6.1, with our own scripts for the search, the relaxations and the size correction", "known_error": "As it's run here, against 33 measured levels of 4d and 5d metals on a site (21 in Si or Ge), this method was 0.12 eV off on average, or 10% of the gap (32% at worst), and mostly too high, where guessing mid-gap is 26% off. Any that it didn't find in the gap (6) count as at its edge. That passed our mark. The tests of the method as it's run here weren't blind: the calculation, and our rules for which values count, were refined after results on those cases had been seen, though nothing was fitted to them."}, "values": {"host_band_gap_eV": 2.23, "stable_charges": [0], "transition_levels": []}}, "DD-RSH-CAM": {"method": {"name": "DD-RSH-CAM supercell at one k-point, with the atoms relaxed from where r²SCAN left them after a search in PBEsol, and corrected for its size, with r²SCAN's changes of energy in a larger supercell of 144 atoms", "program": "Our DFT code, after the semilocal runs in VASP 6.6.1, with our own scripts for the search, the relaxations and the size correction", "known_error": "As it's run here, against 31 measured levels of 4d and 5d metals on a site (21 in Si or Ge), this method was 0.17 eV off on average, or 13% of the gap (32% at worst), and mostly too high, where guessing mid-gap is 25% off. Any that it didn't find in the gap (6) count as at its edge. That passed our mark. It gave no value for 2 more. The tests of the method as it's run here weren't blind: the calculation, and our rules for which values count, were refined after results on those cases had been seen, though nothing was fitted to them."}, "values": {"host_band_gap_eV": 2.44, "stable_charges": [0], "transition_levels": []}}}, "agreement": "The functionals r²SCAN, HSE06 and DD-RSH-CAM agree that this defect stays neutral, with no donor or acceptor level. These results aren't independent: the hybrids start from r²SCAN's structures and spins, or from each other's, and try no other charge, and r²SCAN takes HSE06's band edges.", "formation_energy_from_the_elements_in_mid_gap": {"about": "The guest comes from its element at 0 K, and any atom that it replaces returns to its own, so no compound limits their chemical potentials. The Fermi level is in the middle of HSE06's gap, and each method has its own lowest charge there. The elements have r²SCAN's structures and magnetic orders in each method, but for weak moments and moves worth under 0.05 eV, and any change that r²SCAN found in a larger supercell is added in each. Unless it's noted otherwise, the r²SCAN and rev-vdW-DF2 values are VASP's, shifted by our DFT code's difference from it on single points in r²SCAN. The HSE06 value comes from the same code and supercells as its levels, with no dispersion forces. The rev-vdW-DF2 value comes from single points in VASP on r²SCAN's structures and spins, at each charge within 0.5 eV of the lowest in r²SCAN. HSE06's and rev-vdW-DF2's formation energies haven't been checked against measurements. HSE06's value rests on elemental Hf, and a hybrid is poorly suited to a metal with partly filled d bands.", "r²SCAN": {"program": "VASP, shifted towards our DFT code", "charge": 0, "energy_eV": 1.76}, "HSE06": {"program": "our DFT code", "charge": 0, "energy_eV": 1.95, "by_charge_with_fermi_level_at_valence_band_top_eV": {"0": 1.95}}, "rev-vdW-DF2": {"program": "VASP, shifted towards our DFT code", "charge": 0, "energy_eV": 2.01}, "agreement": {"on_the_sign": "they agree", "spread_eV": 0.25, "spread_as_percent_of_the_mean_size": 13}}, "explaining_quantities": {"about": "These are for the first supercell, and the charges that came out stable, except those whose energy is only an estimate. Each functional relaxes from the last one's structure, and stops once it's predicted to gain under 8 meV more (16 in r²SCAN, after its first step), so distances may be a few hundredths of an Å off its own minimum, or still the last one's. One k-point can split bonds that should be equal, by as much as 6% for a soft centre in a narrow gap, and so a splitting of that size doesn't show a real distortion. A guest's move off its site may be false too. Orbitals are Kohn–Sham ones at the supercell's one k-point, which misses the band edges, and count from that functional's own valence-band top with no correction for the cell's charge, so they aren't transition levels. The nearest atoms needn't all be bonded.", "host_band_edges_on_r²SCAN's_structure_with_the_mean_potentials_aligned": {"r²SCAN": {"valence_band_top_eV": 0.0, "conduction_band_bottom_eV": 1.72}, "HSE06": {"valence_band_top_eV": -0.49, "conduction_band_bottom_eV": 1.74}}, "host_static_permittivity_in_r²SCAN_principal_values": [9.9, 9.9, 9.9], "r²SCAN": {"moments_and_shares": "within VASP's atomic spheres", "nearest_atoms_of_the_replaced_atom_Å": {"C": [1.89, 1.89, 1.89, 1.89]}, "by_charge": {"0": {"no_atom_moved_in_this_functional": true, "nearest_atoms_Å": {"C": [2.09, 2.09, 2.09, 2.09]}, "guest_off_its_site_Å": 0.01, "largest_move_of_a_host_atom_Å": 0.21, "the_cell's_moment_μB": 0, "highest_filled_orbital": {"eV": -0.16, "percent_on_the_guest": 5}, "lowest_empty_orbital": {"eV": 2.38, "percent_on_the_guest": 15}}}}, "HSE06": {"moments_and_shares": "Hirshfeld's and Voronoi's, in our DFT code", "nearest_atoms_of_the_replaced_atom_Å": {"C": [1.89, 1.89, 1.89, 1.89]}, "by_charge": {"0": {"nearest_atoms_Å": {"C": [2.09, 2.1, 2.09, 2.1]}, "guest_off_its_site_Å": 0.01, "largest_move_of_a_host_atom_Å": 0.21, "the_cell's_moment_μB": 0, "highest_filled_orbital": {"eV": -0.17, "percent_on_the_guest": 2}, "lowest_empty_orbital": {"eV": 2.91, "percent_on_the_guest": 4}}}}, "DD-RSH-CAM": {"moments_and_shares": "Hirshfeld's and Voronoi's, in our DFT code", "nearest_atoms_of_the_replaced_atom_Å": {"C": [1.89, 1.89, 1.89, 1.89]}, "by_charge": {"0": {"nearest_atoms_Å": {"C": [2.1, 2.1, 2.1, 2.1]}, "guest_off_its_site_Å": 0.01, "largest_move_of_a_host_atom_Å": 0.22, "the_cell's_moment_μB": 0, "highest_filled_orbital": {"eV": -0.18, "percent_on_the_guest": 2}, "lowest_empty_orbital": {"eV": 3.15, "percent_on_the_guest": 4}}}}}, "structure": {"host": {"relaxed_in": "r²SCAN", "relaxed_by": "our DFT code", "cell": {"a": 4.357}, "sites": [["Si", "4a", 0, 0, 0], ["C", "4c", 0.25, 0.25, 0.25]], "starting_structure": "a measured one from the Crystallography Open Database"}, "defect_in_r²SCAN": {"supercell_vectors_Å": [[0.0, -4.357, 8.713], [8.713, 0.0, 4.357], [-4.357, 8.713, 0.0]], "the_16_nearest_atoms_from_the_guest_by_charge_Å": {"0": [["C", -1.2, -1.21, 1.21], ["C", 1.2, -1.21, -1.2], ["C", 1.21, 1.2, 1.21], ["C", -1.21, 1.2, -1.21], ["Si", -2.2, -0.01, 2.21], ["Si", 2.2, -0.02, -2.21], ["Si", 0.01, 2.2, 2.21], ["Si", 2.21, 2.2, 0.01], ["Si", -2.21, 2.21, -0.01], ["Si", 0.0, 2.2, -2.21], ["Si", -2.21, -2.21, 0.01], ["Si", 0.01, -2.22, -2.2], ["Si", -2.21, 0.0, -2.21], ["Si", 2.22, 0.0, 2.21], ["Si", 2.21, -2.22, 0.0], ["Si", 0.0, -2.21, 2.21]]}}}, "notes": {"on all the methods": ["Charges from +2 to −2 were calculated, in a supercell of 72 atoms whose images lie 9.7 Å apart. There, at one mean-value k-point, away from Γ, VASP relaxed 18 defect structures with PBEsol, and then, with r²SCAN, the best at each charge that the defect held. A relaxation stops, often at its first step in the second functional, once it is predicted to gain under 4 meV more in the first or 8 meV in the second (16 after its first step), and that gain is counted. One that runs out of steps may have up to 50 meV left. The size correction (after Kumagai and Oba) uses a static permittivity of 9.9. Of the structures in PBEsol, 4 began from random distortions, at a charge of 0. Where PBEsol left other forms near the best there, the lowest few were relaxed in r²SCAN too. That stage found no clearly lower state that is counted.", "An electron that might trap itself beside it wasn't sought.", "Only the nearest neighbours are listed, so longer bonds may be left out.", "Every value leaves out spin–orbit coupling, which in r²SCAN hardly changes the host's gap. It is strong in the 5d shell of Hf, so any level or spin that involves that shell is less sure.", "The host was relaxed with its symmetry kept. On a coarser k-mesh that both codes took, VASP's gap with the supercell's PAW files differs from our DFT code's in HSE06 by +0.004 eV (+0.2%), and in DD-RSH-CAM by +0.025 eV (+1.0%).", "DD-RSH-CAM's share of exact exchange comes from the electronic permittivity in r²SCAN, and wasn't made self-consistent. Fitted to the screening in the random-phase approximation on r²SCAN's bands, its inverse range is 1.45 Å⁻¹.", "The search can still miss a lower structure. In 91 settled defects of a random sample, twelve further random starting structures at each charge that they held lowered the least energy at some Fermi level by over 0.1 eV in 11, in r²SCAN's first supercell. The median of those falls was 0.4 eV (17% of the gap), and the largest 1.9 eV. Counting unstable charges too, 27 of 424 states fell by over 0.1 eV. This record's values include no such further random structures.", "To scale any error here, 0.1 eV is 4.5% of this crystal's gap in HSE06. The tests and other runs of ours that the methods' notes cite mostly used earlier builds of the programs."], "on r²SCAN": ["Aligned by the mean electrostatic potential, HSE06's valence-band top lies 0.49 eV below r²SCAN's, and its conduction-band bottom 0.01 eV above r²SCAN's, whose gap is 1.72 eV with the supercell's settings. Unless it is said below, a deep level stays put while those edges move, so its depth changes by that edge's shift.", "With r²SCAN, VASP also relaxed the states that are stable or nearly so in a larger supercell, of 144 atoms whose images lie 12.7 Å apart, and corrected them likewise. That changed their energies by +0.02 eV at 0. The results include those changes, while the structures are the first cell's. Any other charge takes the change of the nearest one that was repeated. Counting from the valence-band top, the first cell alone gave no level in the gap.", "The defect is neutral at every Fermi level, with no level in the gap.", "At a charge of 0, it has 4 C at 2.09 Å, where Si had 4 C at 1.89 Å.", "Where Hf has a partly filled d or f shell, its levels are less sure, since r²SCAN misplaces such a shell.", "The chemical potentials rest on energies at 0 K in r²SCAN, by our DFT code, of the elements, the host and any competing phases, each relaxed within its symmetry and searched for lower magnetic states in small cells. Those phases were picked from lists of known and predicted crystals by earlier calculations and learned potentials' estimates, so one may have been missed. Unmeasured cells that seem to be only the host with a little of the guest weren't counted.", "The formation energy depends only on the difference between the two chemical potentials, and other pairs may give the same."], "on HSE06": ["Our DFT code then relaxed the perfect cell and one of the defect's structures in HSE06, on the same lattice. The perfect cell's atoms hardly moved. The valence-band top is the perfect cell's highest level, moved by HSE06's step from its k-point to the true top, and the gap of 2.2 eV is HSE06's by our DFT code.", "At each structure's end our DFT code searched for a lower electronic state, with the net spin free. The atoms were held in that search, so it can miss a state that is lower only once they have moved. For the states that count it found none more than 0.03 eV lower.", "With r²SCAN, VASP also relaxed the states that are stable or nearly so in a larger supercell, of 144 atoms whose images lie 12.7 Å apart, and corrected them likewise. That changed their energies by +0.02 eV at 0. HSE06 wasn't run in that cell, and its energies at those charges are given the same changes. Any other charge takes the change of the nearest one that was repeated.", "The defect is neutral at every Fermi level, with no level found in the gap. No positive state was found to be stable in the gap. No negative state was found to be stable in the gap.", "Counting from the valence-band top, the study from r²SCAN's energies, in the same gap, has no level in the gap.", "At a charge of 0, it has 4 C at 2.09 Å, where Si had 4 C at 1.89 Å.", "The defect's own relaxation in HSE06 gained 0.00 eV at 0.", "Where Hf has a partly filled d or f shell, its levels are less sure, since its starting structures and spins come from semilocal functionals, and a hybrid too can misplace such a shell."], "on DD-RSH-CAM": ["Our DFT code then relaxed the perfect cell and one of the defect's structures in DD-RSH-CAM, on the same lattice. The perfect cell's atoms hardly moved. The valence-band top is the perfect cell's highest level, moved by DD-RSH-CAM's step from its k-point to the true top, and the gap of 2.4 eV is DD-RSH-CAM's by our DFT code. DD-RSH-CAM's share of exact exchange falls from 100% at short range to 15% at long range, which is the inverse of the crystal's electronic permittivity, and is half way between at 0.3 Å.", "At each structure's end our DFT code searched for a lower electronic state, with the net spin free. The atoms were held in that search, so it can miss a state that is lower only once they have moved. For the states that count it found none more than 0.03 eV lower.", "With r²SCAN, VASP also relaxed the states that are stable or nearly so in a larger supercell, of 144 atoms whose images lie 12.7 Å apart, and corrected them likewise. That changed their energies by +0.02 eV at 0. DD-RSH-CAM wasn't run in that cell, and its energies at those charges are given the same changes. Any other charge takes the change of the nearest one that was repeated.", "The defect is neutral at every Fermi level, with no level found in the gap. No positive state was found to be stable in the gap. No negative state was found to be stable in the gap.", "Counting from the valence-band top, the study from r²SCAN's energies, in HSE06's gap of 2.2 eV, has no level in the gap.", "At a charge of 0, it has 4 C at 2.10 Å, where Si had 4 C at 1.89 Å.", "The defect's own relaxation in DD-RSH-CAM gained 0.01 eV at 0.", "Where Hf has a partly filled d or f shell, its levels are less sure, since its starting structures and spins come from semilocal functionals, and a hybrid too can misplace such a shell."]}, "run_times": ["HSE06 single point, with a search for lower states, in our DFT code (72 atoms): 85 s on 8 vCPUs (AMD EPYC).", "HSE06 relaxation, with a search for lower states, in our DFT code (72 atoms): 34 s on 8 vCPUs (AMD EPYC).", "HSE06 band edges of the host in our DFT code (2 atoms): 5 s on 16 vCPUs (AMD EPYC).", "HSE06 relaxation, with a search for lower states, in our DFT code (72 atoms): 18 s on one H200.", "DD-RSH-CAM single point, with a search for lower states, in our DFT code (72 atoms): 107 s on 8 vCPUs (AMD EPYC).", "DD-RSH-CAM relaxation, with a search for lower states, in our DFT code (72 atoms): 48 s on 8 vCPUs (AMD EPYC).", "DD-RSH-CAM band edges of the host in our DFT code (2 atoms): 7 s on 16 vCPUs (AMD EPYC).", "DD-RSH-CAM relaxation, with a search for lower states, in our DFT code (72 atoms): 37 s on one H200.", "HSE06 single point of a reference in our DFT code, 2 runs (2 atoms): 7 to 30 s each on 8 vCPUs (AMD EPYC).", "r²SCAN single point, with a search for lower states, in our DFT code, 2 runs (72 atoms): 22 to 36 s each on 8 vCPUs (AMD EPYC).", "r²SCAN single point of a reference in our DFT code, 2 runs (2 atoms): 2 to 5 s each on 8 vCPUs (AMD EPYC)."]}